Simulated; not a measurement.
{"formula": "SrZn2GaSi", "space_group": "Imm2", "property": "Bader charges", "method": {"name": "r²SCAN, with Bader's analysis of the density", "program": "our DFT code", "known_error": "In our tests on over 100 crystals, our DFT code's and VASP's mean charges of an element differed by 0.01 e in the median, and by about 0.3 e at most, in perchlorates, where our DFT code's match a calculation with all the electrons."}, "notes": ["Sites are numbered by element in the order of the structure's list, and are given only where an element's atoms differ by 0.05 e or more.", "A Bader charge is not an oxidation state: in a salt it's usually smaller, and in an alloy it also counts how the atoms share the space.", "Our own script averages the atoms' charges, and gives any maximum of the density on a bond between two like atoms of a non-metal or metalloid to those atoms.", "Electrons between the atoms, as in an electride, count as an atom's unless the density has a maximum there."], "values": {"mean_charges_e": {"Sr": 1.36, "Zn": -0.19, "Ga": -0.12, "Si": -0.86}, "charges_of_unlike_sites_e": {"Zn1": -0.31, "Zn2": -0.07}, "mean_basin_volumes_Å3": {"Sr": 18.4, "Zn": 18.0, "Ga": 19.4, "Si": 23.7}}, "structure": {"cell": {"a": 4.194, "b": 4.286, "c": 10.843}, "sites": [["Sr", "2a", 0, 0, 0], ["Zn", "2a", 0, 0, 0.3852], ["Zn", "2b", 0, 0.5, 0.7484], ["Ga", "2b", 0, 0.5, 0.2531], ["Si", "2a", 0, 0, 0.6139]], "relaxed_in": "r²SCAN", "starting_structure": "a calculated one from the Alexandria database"}, "ground_state": {"method": "r²SCAN", "program": "our DFT code", "energy_above_hull_meV_per_atom": 31, "magnetic_order": "none"}, "notes_on_the_results": {"notes": ["The remaining notes are on the crystal's structure and ground state.", "The crystal lies 31 meV per atom above another structure of this formula, one from OQMD in space group I4mm."]}, "run_times": {"this_property": ["Our DFT code, r²SCAN single point with Bader charges (5 atoms, 864 k-points): 25 s on 4 vCPUs (AMD EPYC)."]}}